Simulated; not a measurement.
{"formula": "LaAcInN3", "space_group": "P2_1/m", "property": "orbital make-up of the electronic states", "method": {"name": "r²SCAN, with Löwdin's projections of the states", "program": "our DFT code", "known_error": "In our tests on 61 crystals, our DFT code and VASP agreed within 0.05 eV on a centre and 1 point on a share nine times in ten, but another choice of orbitals often changes a share by 10 to 60% of itself, and typically moves a centre by 0.1 eV, or by 0.3 for an early metal's d and 0.7 for a metal's p."}, "notes": ["Our DFT code projects the states on free atoms' orbitals, made orthogonal by Löwdin's method, and our own script averages over energy, so counts and shares are approximate.", "A shell's centre is the mean energy of the middle 80% of its filled states, over all its element's atoms, and its marks are the means around their 10% and 90% points. Its count includes its share of the bonds, so a formally empty shell has one too.", "What a shell has below the lowest energy that is counted, as in the 2s bands of N, O and F, is left out, so its count can be short.", "Energies are from the valence-band top, and states are counted down to −12 eV, or −17 for In 5s. A shell may have gaps between its marks, so its centre is a mean and needn't be a level. Weight in a distant band can pull a mark far out, and the centre too.", "The shares of the highest filled and the lowest empty state are means over any states that are degenerate with them. Those within 0.3 eV can differ, since a flatter band nearby can outweigh that state.", "The rest of the states lies in shells that aren't named, such as most elements' outer s, or in no orbital, as between the atoms. Most metals' empty p shells aren't projected on, so their neighbours' counts and shares take in part of that weight.", "The d shells of La and Ac are wide enough to take in part of the neighbours' states, so their weight in the filled states can be too high.", "The f shell of La is empty in the free atom, so its count is mixed in from other states, and its weight in the filled states depends much on the projection.", "The f shell of Ac is empty in the free atom, so its count is mixed in from other states, and its weight in the filled states depends much on the projection.", "r²SCAN puts the empty f levels of La too low, so their share of the lowest empty states can be too high.", "These states are calculated without spin–orbit coupling, which would split In 5p.", "The remaining notes are on the crystal's structure and ground state.", "The gap in r²SCAN is typically 20 to 30% too narrow, by our tests."], "values": {"filled_shells": {"La 5d": {"electrons_per_atom": 1.5, "centre_eV": -2.13, "lower_mark_eV": -7.1, "upper_mark_eV": -0.9}, "La 4f": {"electrons_per_atom": 0.2, "centre_eV": -1.25, "lower_mark_eV": -4.5, "upper_mark_eV": -0.4}, "In 5s": {"electrons_per_atom": 0.8, "centre_eV": -6.02, "lower_mark_eV": -14.2, "upper_mark_eV": -3.9}, "In 5p": {"electrons_per_atom": 1.0, "centre_eV": -2.73, "lower_mark_eV": -8.1, "upper_mark_eV": -1.3}, "Ac 6d": {"electrons_per_atom": 1.3, "centre_eV": -2.36, "lower_mark_eV": -6.3, "upper_mark_eV": -0.9}, "Ac 5f": {"electrons_per_atom": 0.5, "centre_eV": -2.04, "lower_mark_eV": -7.4, "upper_mark_eV": -0.6}, "N 2p": {"electrons_per_atom": 4.0, "centre_eV": -1.62, "lower_mark_eV": -3.6, "upper_mark_eV": -0.5}}, "shares_within_0.3_eV_of_the_valence_band_top_percent": {"N 2p": 82, "La 4f": 5, "Ac 6d": 3, "Ac 5f": 3, "La 5d": 2, "In 5p": 1, "the rest": 5}, "shares_within_0.3_eV_of_the_conduction_band_bottom_percent": {"La 5d": 39, "Ac 6d": 35, "N 2p": 10, "La 4f": 6, "Ac 5f": 2, "In 5p": 2, "the rest": 6}, "shares_of_the_highest_filled_state_percent": {"N 2p": 80, "La 4f": 8, "Ac 5f": 3, "Ac 6d": 3, "La 5d": 1, "the rest": 5}, "shares_of_the_lowest_empty_state_percent": {"Ac 6d": 38, "La 5d": 34, "N 2p": 9, "La 4f": 4, "In 5p": 2, "Ac 5f": 2, "In 5s": 1, "the rest": 9}}, "structure": {"cell": {"a": 6.279, "b": 3.614, "c": 9.186, "beta": 96.15}, "sites": [["La", "2e", 0.2435, 0.25, 0.4537], ["In", "2e", 0.8153, 0.25, 0.8429], ["Ac", "2e", 0.6838, 0.25, 0.1819], ["N", "2e", 0.0343, 0.25, 0.6726], ["N", "2e", 0.2609, 0.25, 0.034], ["N", "2e", 0.5329, 0.25, 0.6603]], "relaxed_in": "r²SCAN", "starting_structure": "a calculated one from the Alexandria database"}, "ground_state": {"method": "r²SCAN", "program": "our DFT code", "energy_above_hull_meV_per_atom": 0, "magnetic_order": "none"}, "run_times": {"this_property": ["Our DFT code, r²SCAN single point with density of states (12 atoms, 84 k-points, 810-point k-mesh for the density of states): 42 s on 16 vCPUs (Intel Xeon)."]}}